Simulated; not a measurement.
{"formula": "K2LaCdF8", "space_group": "Pmmm", "property": "orbital make-up of the electronic states", "method": {"name": "r²SCAN, with Löwdin's projections of the states", "program": "our DFT code", "known_error": "In our tests on 61 crystals, our DFT code and VASP agreed within 0.05 eV on a centre and 1 point on a share nine times in ten, but another choice of orbitals often changes a share by 10 to 60% of itself, and typically moves a centre by 0.1 eV, or by 0.3 for an early metal's d and 0.7 for a metal's p."}, "notes": ["Our DFT code projects the states on free atoms' orbitals, made orthogonal by Löwdin's method, and our own script averages over energy, so counts and shares are approximate.", "A shell's centre is the mean energy of the middle 80% of its filled states, over all its element's atoms, and its marks are the means around their 10% and 90% points. Its count includes its share of the bonds, so a formally empty shell has one too.", "What a shell has below the lowest energy that is counted, as in the 2s bands of N, O and F, is left out, so its count can be short.", "In our tests against measurement (in arXiv:1505.05245 and arXiv:2007.11150), r²SCAN put the d states of Zn and Cd 1.6 to 3.2 eV too high.", "Energies are from the valence-band top, and states are counted down to −12 eV, or −17 for K 3p and Cd 4d. A shell may have gaps between its marks, so its centre is a mean and needn't be a level. Weight in a distant band can pull a mark far out, and the centre too.", "The shares of the highest filled and the lowest empty state are means over any states that are degenerate with them. Those within 0.3 eV can differ, since a flatter band nearby can outweigh that state.", "The rest of the states lies in shells that aren't named, such as most elements' outer s, or in no orbital, as between the atoms. Most metals' empty p shells aren't projected on, so their neighbours' counts and shares take in part of that weight.", "The d shell of La is wide enough to take in part of the neighbours' states, so its weight in the filled states can be too high.", "The f shell of La is empty in the free atom, so its count is mixed in from other states, and its weight in the filled states depends much on the projection.", "The remaining notes are on the crystal's structure and ground state.", "Where the moments lie on non-metals, the gap in r²SCAN can be far narrower than a hybrid functional's.", "r²SCAN can choose the wrong magnetic order, or give one to a crystal that really has none."], "caution": "The crystal's structure or ground state is in some doubt; see the notes after the results.", "values": {"filled_shells": {"K 3p": {"electrons_per_atom": 6.0, "centre_eV": -9.52, "lower_mark_eV": -9.7, "upper_mark_eV": -9.4}, "La 5d": {"electrons_per_atom": 0.9, "centre_eV": -1.8, "lower_mark_eV": -2.6, "upper_mark_eV": -1.2}, "La 4f": {"electrons_per_atom": 0.2, "centre_eV": -1.03, "lower_mark_eV": -1.9, "upper_mark_eV": -0.6}, "Cd 4d": {"electrons_per_atom": 10.0, "centre_eV": -4.77, "lower_mark_eV": -5.4, "upper_mark_eV": -2.3}, "F 2p": {"electrons_per_atom": 5.6, "centre_eV": -1.42, "lower_mark_eV": -3.6, "upper_mark_eV": -0.5}}, "shares_within_0.3_eV_of_the_valence_band_top_percent": {"F 2p": 87, "Cd 4d": 11, "the rest": 1}, "shares_within_0.3_eV_of_the_conduction_band_bottom_percent": {"F 2p": 97, "the rest": 2}, "shares_of_the_highest_filled_state_percent": {"F 2p": 88, "Cd 4d": 11, "the rest": 1}, "shares_of_the_lowest_empty_state_percent": {"F 2p": 96, "the rest": 4}, "other_spins_edge_below_the_valence_band_top_eV": 0.0, "other_spins_edge_above_the_conduction_band_bottom_eV": 5.26, "top_and_bottom_have_opposite_spins": false}, "structure": {"cell": {"a": 4.266, "b": 6.038, "c": 7.637}, "sites": [["K", "2q", 0, 0, 0.2537], ["La", "1f", 0.5, 0.5, 0], ["Cd", "1h", 0.5, 0.5, 0.5], ["F", "2m", 0, 0.2854, 0], ["F", "2n", 0, 0.3364, 0.5], ["F", "4v", 0.5, 0.274, 0.2626]], "relaxed_in": "r²SCAN", "starting_structure": "a calculated one from the Alexandria database"}, "ground_state": {"method": "r²SCAN", "program": "our DFT code", "energy_above_hull_meV_per_atom": 63, "magnetic_order": "ferromagnetic", "kind_of_order_is_decided_in_this_method": false}, "notes_on_the_results": {"notes": ["The highest energy at which K 3p holds most of the states is −9.40 eV, and the next band begins 3.35 eV above that.", "The remaining notes are on the crystal's structure and ground state.", "The magnetic order is undecided, since the lowest states are too close to rank with confidence."]}, "run_times": {"this_property": ["Our DFT code, r²SCAN single point with density of states (12 atoms, 140 k-points, 936-point k-mesh for the density of states, spin-polarised): 35 s on 16 vCPUs (Intel Xeon)."]}}